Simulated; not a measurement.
{"formula": "Mn6Ga5Al", "space_group": "Cmmm", "property": "magnetocrystalline anisotropy and orbital moments", "method": {"name": "r²SCAN with spin–orbit coupling, in the projected form, by second variation, summed by tetrahedra, without the spins' canting", "program": "dft", "known_error": "On 20 ferromagnetic metals in our tests, given their measured structures and orders, it had the measured easy direction for 16 and the anisotropy constant within a factor of two for 10, but another order can reverse its sign. r²SCAN has no unique form for spins that can tilt. On 60 random magnets with small cells, in the DFT code but with smearing, older PAW data and coarser k-meshes, the spin–orbit part in its multicollinear form, which we trust less, differed from the projected form's by a median of 21%, and had the other sign for 6."}, "notes": ["The anisotropy is for 0 K, and includes the dipolar energy. We haven't tested the orbital moments against measurements.", "The remaining notes are on the crystal's structure and ground state.", "r²SCAN can give a metal moments that are too large, or that the real one lacks, and can choose the wrong order.", "r²SCAN's large moments on Mn made several metals' volumes over 5% too large in our tests."], "caution": "The crystal's structure or ground state is in some doubt; see the notes after the results.", "values": {"anisotropy_constant_MJ_per_m3": 0.0067, "anisotropy_energy_meV_per_magnetic_atom": 0.0012, "hard_axis": "c", "direction_is_clear_of_the_k_point_error": false, "orbital_moments_μB": {"spins along a": {"Mn1": 0.01, "Mn2": 0.011}, "spins along b": {"Mn1": 0.011, "Mn2": 0.01}}}, "structure": {"cell": {"a": 3.925, "b": 11.781, "c": 7.306}, "sites": [["Mn", "4k", 0, 0, 0.2488], ["Mn", "8n", 0, 0.333, 0.2502], ["Ga", "2b", 0.5, 0, 0], ["Ga", "4i", 0, 0.1666, 0], ["Ga", "4j", 0, 0.1647, 0.5], ["Al", "2c", 0.5, 0, 0.5]], "relaxed_in": "r²SCAN", "starting_structure": "a calculated one from the Alexandria database"}, "ground_state": {"method": "r²SCAN", "program": "dft", "energy_above_hull_meV_per_atom": 0, "magnetic_order": "antiferromagnetic"}, "notes_on_the_results": {"notes": ["In the calculated order, spins are parallel out to 2.78 Å, and opposed in all of the Mn1–Mn1 pairs at 3.63 Å and in all of the Mn2–Mn2 pairs at 3.65 Å. An element's sites are numbered as they come in the structure. The real crystal's pattern can be another.", "Spin–orbit coupling is added to the collinear state by second variation. In r²SCAN the spin moments within atomic spheres are Mn1 ±3.37, Mn2 ±3.40 μB.", "The easiest direction comes out as a. Spins along b cost 0.0012 meV per magnetic atom more, and along c, the hardest, 0.0936. The barrier between the first two is K = 0.007 MJ/m³, to within about 0.017 from the k-points and how they are summed. K is too near its error, so which direction is easier isn't settled.", "In meV per magnetic atom, the energy along b less that along a is made of +0.0013 from spin–orbit coupling in second variation with smearing, −0.0001 from removing the smearing and +0.0000 from the dipolar fields between the atoms (without a sample's shape). Half the change in each element's spin–orbit energy is Mn +0.0005, Ga +0.0008, Al −0.0001. That splits what two elements cause together equally between them, and would add up to the first part if second order were exact.", "Orbital moments are means over a site's atoms, projected on orthogonalised (Löwdin) atomic orbitals, in second variation, and positive where parallel to the atom's spin.", "The dipolar part is summed over the spin density of the run without spin–orbit coupling. It leaves out each atom's field on itself, taking an atom to be all the points that lie nearest to it.", "In its projected form, r²SCAN sees the spin density only along the direction that is being tested, so a tilt of the spins away from that direction has no exchange field. Symmetry lets the spins cant when they lie along some of these directions. The projected form leaves out the energy of that canting, which can exceed the whole anisotropy, and reverse its sign.", "The finest k-mesh has 2,400 points. The directions' energies are summed on it by tetrahedra, which have no smearing but converge more slowly with the k-mesh. The density, the spin and orbital moments and the elements' shares have a Gaussian smearing of 0.1 eV. The PAW data and the cutoff, of 528 eV, are the defaults of the DFT code.", "The remaining notes are on the crystal's structure and ground state.", "Against the structure on which the magnetic orders were first compared, the lowest one's relaxation strains the crystal by up to 3.4%."]}, "run_times": {"this_property": ["r²SCAN single point (12 atoms, 300 k-points, spin-polarised): 38 s on 8 vCPUs (Intel Xeon).", "NumPy and SciPy, dipolar sum over the spin density: 6 s on 8 vCPUs (Intel Xeon).", "r²SCAN single point with force-theorem magnetic anisotropy, continued from the converged state (12 atoms, 300 k-points, 2,400-point k-mesh for the non-self-consistent bands, spin-polarised): 7.6 min on 8 vCPUs (Intel Xeon).", "Together these used 67 vCPU-minutes."]}}